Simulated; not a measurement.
{"formula": "La3Ga4Al4", "space_group": "Immm", "property": "electric field gradients and quadrupole couplings", "method": {"name": "r²SCAN", "program": "dft", "known_error": "In our tests on 74 crystals, 83 quadrupole couplings of various elements lay typically 10% from the measured ones, and within 25% four times in five, though small ones can be far off."}, "notes": ["The gradients are for atoms at rest. Vzz is the tensor's principal value of largest size. A coupling is the size of eQVzz/h, for the isotope's tabulated quadrupole moment Q (Stone, IAEA, INDC(NDS)-0833, 2021). A site's number counts its element's sites in the structure's order."], "caution": "Some of these results are doubtful; see the notes after them.", "values": {"sites": {"La1": {"Vzz_1e21_V_per_m2": 2.74, "asymmetry": 0.1, "isotope": "139La", "quadrupole_coupling_size_MHz": 13.7, "highest_NQR_line_MHz": 2.92}, "La2": {"Vzz_1e21_V_per_m2": -2.94, "asymmetry": 0.31, "isotope": "139La", "quadrupole_coupling_size_MHz": 14.6, "highest_NQR_line_MHz": 3.11}, "Ga1": {"Vzz_1e21_V_per_m2": -1.41, "asymmetry": 0.52, "isotope": "69Ga", "quadrupole_coupling_size_MHz": 5.83, "highest_NQR_line_MHz": 3.04}, "Ga2": {"Vzz_1e21_V_per_m2": -0.21, "asymmetry": 0.27, "isotope": "69Ga", "quadrupole_coupling_size_MHz": 0.888, "highest_NQR_line_MHz": 0.449}, "Al1": {"Vzz_1e21_V_per_m2": -1.81, "asymmetry": 0.21, "Vzz_axis": "along c", "isotope": "27Al", "quadrupole_coupling_size_MHz": 6.42, "highest_NQR_line_MHz": 1.91}, "Al2": {"Vzz_1e21_V_per_m2": 0.51, "asymmetry": 0.88, "Vzz_axis": "along c (towards a neighbouring Ga)", "isotope": "27Al", "quadrupole_coupling_size_MHz": 1.8, "highest_NQR_line_MHz": 0.486}}}, "structure": {"cell": {"a": 4.398, "b": 4.344, "c": 25.846}, "sites": [["La", "2a", 0, 0, 0], ["La", "4j", 0.5, 0, 0.3537], ["Ga", "4i", 0, 0, 0.4519], ["Ga", "4j", 0.5, 0, 0.1925], ["Al", "4i", 0, 0, 0.2497], ["Al", "4j", 0.5, 0, 0.0951]], "relaxed_in": "r²SCAN", "starting_structure": "a calculated one from the Alexandria database"}, "ground_state": {"method": "r²SCAN", "program": "dft", "energy_above_hull_meV_per_atom": 0, "magnetic_order": "none"}, "notes_on_the_results": {"notes": ["By Löwdin's projections, Al1's p orbital along the axis of Vzz holds 0.74 electrons, and the two across it 0.63 each on average; Al2's p orbital along the axis of Vzz holds 0.69 electrons, and the two across it 0.77 each on average. These counts move charge from anions to cations, so they compare only between sites with like neighbours, and to about 0.03 electron. In our tests an imbalance of under 0.2 electron followed the gradient poorly.", "At La1, La2, Ga1 and Ga2, a coarser mesh of k-points may change the gradient by up to a quarter, or by 0.04 × 10²¹ V/m² where it is small.", "Where the asymmetry is near 1, Vzz's sign and axis say little."]}, "run_times": {"this_property": ["r²SCAN single point with electric field gradients, 2 runs (11 atoms): 8 s (400 k-points) and 12 s (768 k-points) on 16 vCPUs (AMD EPYC).", "r²SCAN single point (11 atoms, 400 k-points): 11 s on 16 vCPUs (AMD EPYC).", "Together these used 8.3 vCPU-minutes."]}}